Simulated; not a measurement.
{"formula": "AgAuCl4", "space_group": "C2/c", "property": "point defect", "of": {"defect": "Li on Ag's site"}, "method": {"name": "HSE06 supercell at one k-point, with the atoms held where r²SCAN+rVV10 left them after a search in PBEsol, and corrected for its size", "program": "VASP 6.6.1, with our DFT code for the band gap and the permittivities, and pydefect 0.10.1 for the correction", "known_error": "This sort of defect wasn't checked systematically, but donors' levels deeper than 0.1 eV were 0.3 eV from measured ones on average, and anion vacancies' 0.5 eV; it binds localised holes less deeply than our study in r²SCAN, by up to 2 eV in the widest gaps."}, "notes": ["Charges from +2 to −2 were calculated, in a supercell of 60 atoms whose images lie 11.8 Å apart. There, at one mean-value k-point, away from Γ, VASP relaxed 15 defect structures with PBEsol, and then, with r²SCAN+rVV10, the best at each charge that the defect held. A relaxation stops, often at its first step in the second functional, once it is predicted to gain under 4 meV more in the first or 8 meV in the second, and that gain is counted. One that runs out of steps may have up to 50 meV left. The size correction (after Kumagai and Oba) uses a static permittivity of 5.8 to 8.4 by axis.", "An electron that might trap itself beside it wasn't sought. Only the nearest neighbours are listed, so longer bonds may be left out.", "The remaining notes are on the crystal's structure and ground state.", "r²SCAN+rVV10 puts Cu's and Ag's filled d levels too high, so such a compound's gap is typically 1 to 2 eV too narrow, and can close."], "structure": {"cell": {"a": 12.405, "b": 4.024, "c": 13.041, "beta": 117.84}, "sites": [["Ag", "4e", 0, 0.4836, 0.25], ["Au", "4a", 0, 0, 0], ["Cl", "8f", 0.1206, 0.016, 0.4087], ["Cl", "8f", 0.1404, 0.3197, 0.6502]], "relaxed_in": "r²SCAN+rVV10", "starting_structure": "a measured one from the Crystallography Open Database"}, "values": {"host_band_gap_eV": 1.77, "stable_charges": [0], "transition_levels": []}, "ground_state": {"method": "r²SCAN+rVV10", "program": "our DFT code", "energy_above_hull_meV_per_atom": 0, "magnetic_order": "none"}, "notes_on_the_results": {"notes": ["VASP then ran HSE06 on two of the defect's structures and on the perfect cell, with the atoms held. Those are the states that were stable in r²SCAN or might become so, and the hybrid hasn't tested any other charge. The valence-band top is the perfect cell's highest level, moved by r²SCAN's step from its k-point to the true top, and the gap of 1.8 eV is HSE06's by our DFT code. These values leave out spin–orbit coupling, which widens the ground state's gap by 0.03 eV.", "The defect is neutral at every Fermi level, with no level found in the gap. No positive state was found to be stable in the gap (though the crossing (+1/0) lies only 0.10 eV inside the valence band). No negative state was found to be stable in the gap.", "Counting from the valence-band top, the study from r²SCAN+rVV10's energies, in the same gap, has (+1/0) at 0.23 eV. That study's energy at a charge of +1 isn't plain r²SCAN's, whose self-interaction tends to spread a carrier. The trapped hole's energy is taken from its orbital, as calculated in the same structure without that carrier.", "At a charge of 0, it has 6 Cl at 2.63 to 2.66 Å, where Ag had 6 Cl at 2.68 to 2.87 Å."]}, "run_times": {"this_property": ["Our DFT code, r²SCAN single point, 2 runs (12 atoms): 18 s (36 k-points) and 40 s (162 k-points) on 4 vCPUs (AMD EPYC).", "Our DFT code, r²SCAN single point with band energies (12 atoms, 108 k-points, bands at 146 k-points): 13 s on 16 vCPUs (AMD EPYC).", "Our DFT code, r²SCAN single point with band energies (12 atoms, 108 k-points, bands at 5 k-points): 27 s on 4 vCPUs (AMD EPYC).", "Our DFT code, HSE06 single point with band energies (12 atoms, 64 k-points, bands at 1 k-point): 3.6 min on 16 vCPUs (Intel Xeon).", "Our DFT code, r²SCAN single point with band energies (12 atoms, 100 k-points, bands at 4 k-points): 12 s on 4 vCPUs (Intel Xeon).", "Our DFT code, r²SCAN DFPT Γ-point phonons, permittivity and Born charges with their ground state (12 atoms, 162 k-points, further k-points of its own for the field's response): 90 s on 16 vCPUs (Intel Xeon).", "pydefect, finite-size charge corrections, 18 runs: 1 to 5 s each on 4 vCPUs, summing to 49 s.", "Its runs, timed or not, include those on the perfect crystal, and the semilocal search for the defect's structures."]}}